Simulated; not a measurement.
{"material": "amorphous Si₅₄Na₃₀Al₁₆ oxide", "nominal_atomic_percent": {"Al": 6.48, "Na": 12.15, "O": 59.51, "Si": 21.86}, "how_its_cells_were_made": "The learned potential PET-MAD-S 1.6 cooled 6 melts of about 100 atoms (starting temperature 3600 to 4200 K) at 79 to 93 K/ps, with its pressure corrected to DFT's, to 45% of their starting temperature, and then to 300 K in a few ps. VASP, in r²SCAN+rVV10 without spin, then relaxed each glass's atoms and volume at 0 K. Springs kept the hot anions from pairing. So fast a quench leaves more disorder than a real glass has, and the composition may really crystallise or unmix.", "cell": "Number 2 of 6. One cell's values scatter about the glass's.", "atoms_in_the_cell": {"Al": 7, "Na": 13, "O": 61, "Si": 22}, "structure": {"method": "A learned potential's quench, last relaxed in r²SCAN+rVV10 by our DFT code.", "cubic_cell_side_angstrom": 11.291, "positions_angstrom": {"Al": [[0.12, 7.16, 5.52], [0.05, 4.59, 0.5], [4.17, 8.24, 8.8], [0.36, 11.06, 9.91], [11.17, 2.39, 5.36], [9.23, 0.37, 0.29], [5.78, 6.04, 5.38]], "Na": [[4.09, 9.75, 6.13], [2.38, 4.11, 5.67], [1.81, 7.52, 2.96], [5.16, 2.66, 4.29], [0.22, 1.96, 2.44], [3.62, 9.59, 3.09], [9.82, 7.4, 2.05], [5.8, 11.21, 2.68], [10.77, 4.75, 7.39], [4.88, 7.99, 0.5], [8.14, 8.25, 5.8], [2.24, 5.96, 8.8], [8.4, 4.74, 11.0]], "O": [[8.7, 10.35, 1.36], [1.58, 10.77, 3.71], [5.48, 0.91, 7.71], [1.07, 5.67, 10.74], [3.95, 0.52, 3.89], [7.44, 4.01, 1.82], [9.98, 2.8, 6.68], [4.69, 9.84, 8.37], [8.95, 5.0, 3.76], [5.24, 3.5, 7.86], [0.73, 10.65, 8.22], [3.17, 1.93, 8.49], [7.25, 10.38, 8.65], [1.58, 6.39, 6.09], [6.33, 7.56, 4.62], [7.29, 2.13, 3.53], [1.14, 3.08, 0.58], [9.39, 9.24, 7.78], [8.09, 11.07, 3.94], [5.86, 8.93, 2.33], [7.84, 1.47, 5.94], [9.82, 10.49, 10.02], [5.64, 7.36, 9.26], [3.85, 2.36, 5.97], [10.32, 3.51, 10.68], [2.86, 8.65, 1.32], [7.21, 6.52, 2.36], [11.28, 4.12, 4.89], [7.99, 0.95, 10.5], [8.98, 1.76, 1.5], [10.08, 6.14, 0.24], [3.51, 7.58, 7.36], [3.18, 8.14, 4.75], [0.56, 8.16, 0.15], [0.4, 8.79, 5.14], [2.41, 11.19, 6.07], [8.29, 7.11, 8.71], [10.07, 6.98, 6.69], [6.18, 2.84, 10.23], [0.81, 1.73, 9.5], [10.44, 10.11, 3.26], [0.94, 1.74, 6.99], [6.35, 1.62, 1.19], [9.91, 1.77, 4.2], [8.33, 8.6, 3.34], [6.88, 5.06, 9.26], [6.37, 4.81, 4.23], [10.87, 7.28, 9.15], [7.83, 2.89, 8.17], [5.49, 0.24, 10.28], [1.46, 1.93, 4.47], [1.49, 4.03, 8.06], [9.27, 0.62, 7.93], [11.05, 4.52, 2.23], [11.03, 6.54, 3.91], [10.95, 0.86, 0.09], [4.07, 5.76, 5.53], [6.58, 6.3, 6.92], [11.13, 11.2, 5.68], [1.67, 10.36, 10.79], [2.99, 8.12, 10.07]], "Si": [[10.61, 4.97, 3.7], [9.69, 7.67, 8.12], [6.52, 3.55, 8.82], [6.5, 1.38, 10.85], [5.72, 10.98, 8.75], [6.77, 6.51, 8.49], [7.6, 2.39, 1.95], [2.5, 0.66, 4.54], [0.99, 0.09, 6.85], [6.79, 7.94, 3.12], [11.27, 6.86, 10.69], [2.08, 8.87, 11.24], [7.48, 5.07, 3.1], [8.4, 1.32, 4.43], [8.74, 1.97, 7.21], [0.26, 10.19, 4.44], [4.4, 2.15, 7.42], [0.14, 2.35, 10.87], [1.67, 2.5, 8.28], [8.88, 10.54, 8.67], [8.88, 10.09, 2.91], [3.08, 7.03, 5.88]]}}, "density": {"method": "The volume that VASP's r²SCAN+rVV10 gave after the learned potential's quench.", "known_error": "It was 4% from the measured density (root mean square) in 45 oxide glasses and dense films.", "g_per_cm3": 2.4}, "thermal_conductivity": {"method": "Calculated by the harmonic theory of Allen and Feldman, in r²SCAN+rVV10 without spin, by our plane-wave PAW DFT code. That relaxed the cell's atoms again at its volume, to 0.003 eV/Å, and found its force constants by perturbation theory, at 500 eV and Γ. They were interpolated to 4×4×4 wavevectors, with the long-ranged forces of the Born charges. A mode's diffusivity sums its couplings to the others by the heat flux, and we gave that sum's delta function a Gaussian's standard deviation of 1.3 meV, which is four spacings of the lower half of the modes. The modes have Bose–Einstein statistics, and the structure is frozen at every temperature. Anharmonicity, the long free paths of sound waves, any electrons' heat and a film's interfaces are left out.", "known_error": "It usually reads low, and it failed its check on films. For about 55 bulk oxide glasses at room temperature, it gave a median 0.8 of the measured value, and 0.65 to 1.1 for eight in ten. About a quarter of those were measured as diffusivities, which we multiplied by our own heat capacities. For 19 oxide and nitride films the median was 0.8 too, but that range was 0.5 to 1.6, and it predicted the changes between one laboratory's films no better than assuming none. In–Zn and In–Ga–Zn oxides read 0.45 to 0.75, and no oxide of Hf or Zr could be checked. Other temperatures are nearly unchecked, and the cold values can be much lower still, as Si₃N₄'s was at 100 K.", "cautions": ["Some of these results are doubtful; see the notes after them."], "at_300_k_w_per_m_k": 0.844, "along_x_y_and_z_at_300_k_w_per_m_k": [0.778, 0.918, 0.837], "by_temperature_w_per_m_k": {"100 K": 0.443, "150 K": 0.603, "200 K": 0.711, "250 K": 0.788, "300 K": 0.844, "400 K": 0.921, "500 K": 0.968, "600 K": 0.998}, "notes_on_the_results": {"cautions": ["In this cell, some interpolated modes away from Γ are imaginary, and are left out."]}}, "dielectric_response": {"method": "Perturbation theory in r²SCAN+rVV10 by our DFT code, on a shifted 2×2×2 mesh, with the ions' part from the harmonic modes at Γ. One soft mode can dominate that part in a cell.", "known_error": "These weren't themselves checked against measurements. In 356 oxide cells both constants were a median 2% above those of a method in VASP, whose static constant erred by about 25% against measured oxides. That one was 1.6 to 1.8 times too high for five of nine films with much La or Zr, and only 0.4 to 0.6 of the four highest measured constants, those of Nb₂O₅, SrTa₂O₆, LaLuO₃ and a bismuth borate.", "electronic_dielectric_constant": 2.23, "static_dielectric_constant": 8.47, "mean_born_charges_e": {"Al": 2.68, "Na": 1.07, "O": -1.62, "Si": 3.0}}, "run_times": ["r²SCAN+rVV10 relaxation, perturbation theory with a field and Allen–Feldman sums in our DFT code (103 atoms): 451 s on 16 vCPUs (AMD EPYC)."]}